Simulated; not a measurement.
{"formula": "HfMn2Pt9", "space_group": "P4/mmm", "property": "vacancy", "of": {"defect": "Hf vacancy", "charge": 0}, "method": {"name": "r²SCAN supercell, relaxed in a fixed cell", "program": "dft", "known_error": "In 25 pure metals the vacancy's energy was 0.3 eV from the measured one on average and up to 1.1 eV off; no alloy or metallic compound was checked, and of magnetic compounds only two oxides, whose O vacancies were 0.3 and 0.9 eV too high."}, "notes": ["It is in a ferromagnetic supercell of 96 atoms that repeats every 11.2 Å.", "In the compound the chemical potential of Hf is at most its element's, and wherever it is lower, the vacancy costs less by as much.", "The values leave out spin–orbit coupling.", "The remaining notes are on the crystal's structure and ground state.", "r²SCAN can give a metal moments that are too large, or that the real one lacks, and can choose the wrong order."], "structure": {"cell": {"a": 3.948, "c": 11.817}, "sites": [["Hf", "1a", 0, 0, 0], ["Mn", "2g", 0, 0, 0.3385], ["Pt", "1c", 0.5, 0.5, 0], ["Pt", "2e", 0, 0.5, 0.5], ["Pt", "2h", 0.5, 0.5, 0.3348], ["Pt", "4i", 0, 0.5, 0.17]], "relaxed_in": "r²SCAN", "starting_structure": "a calculated one from the Alexandria database"}, "values": {"formation_energy_with_its_atom_put_in_its_element_eV": 5.24, "the_same_with_no_atom_moved_eV": 5.38, "element_as": "hcp Hf (space group P6_3/mmc)", "change_of_net_moment_muB": -1.3}, "ground_state": {"method": "r²SCAN", "program": "dft", "energy_above_hull_meV_per_atom": 8, "magnetic_order": "ferromagnetic"}, "notes_on_the_results": {"notes": ["Relaxing moves the nearest atoms: 12 Pt by 0.04 Å inwards on average.", "A learned potential (PET-OMat) gave DFT its first guess, and found no other low minimum by pushing the atoms around this vacancy."]}, "run_times": {"this_property": ["The learned potential PET-OMat, relaxations of a supercell with a vacancy (95 atoms, 1 defect position): 38 s on 16 vCPUs (AMD EPYC).", "r²SCAN relaxation in a fixed cell, 2 runs (3×3×3 k-mesh, spin-polarised): 2.6 min (95 atoms, 3 steps) and 3.1 min (96 atoms, 4 steps) on 16 vCPUs (Intel Xeon).", "r²SCAN single point, 3 runs (spin-polarised): from 23 s (12 atoms, 768 k-points) to 9.7 min (95 atoms, 96 k-points) on 16 vCPUs (Intel Xeon), summing to 13 min.", "r²SCAN single point (12 atoms, 216 k-points, spin-polarised): 38 s on 4 vCPUs (Intel Xeon).", "Together these used 5.1 vCPU-hours.", "Its runs, timed or not, include those on the perfect crystal, but not any shared ones behind its element's energy."]}}